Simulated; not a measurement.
{"material": "amorphous C₈₃Si₁₀N₇ at 3.096 g/cm³", "nominal_atomic_percent": {"C": 83.0, "N": 7.0, "Si": 10.0}, "how_its_cells_were_made": "Learned potentials (NEPs) cooled 6 melts of about 100 atoms (starting temperature 4800 to 5400 K) at 12 to 720 K/ps, at the stated density. Of several coolings of each, the amorphous one of lowest energy was annealed by the learned potential PET-MAD. The amorphous ones were 6 from NEP89. VASP, in r²SCAN+rVV10 without spin, then relaxed each glass's atoms at 0 K. Springs hindered gas molecules from forming while it was hot. The density is an input. So fast a quench leaves far more dangling bonds than a real film has, and the composition may really crystallise or unmix.", "cells": 6, "density": {"method": "It's an input.", "g_per_cm3": 3.1}, "pressure": {"method": "The static pressure at that density, in r²SCAN+rVV10 by our DFT code.", "known_error": "It was within 1.5 GPa of VASP's in 19 films. It depends on the quench, and isn't a prediction of a deposited film's stress.", "caution": "Some of these results are doubtful; see the notes after them.", "gpa": 11.8, "notes_on_the_results": {"caution": ["At this density the quenched network is strongly compressed, so the values below aren't those of a film that is free of stress."]}}, "thermal_conductivity": {"method": "Calculated by the harmonic theory of Allen and Feldman, in r²SCAN+rVV10 without spin, by our plane-wave PAW DFT code. That relaxed each cell's atoms again at its volume, to 0.003 eV/Å, and found its force constants by perturbation theory, at 500 eV and the k-point (¼, ¼, ¼). They were interpolated to 4×4×4 wavevectors. The long-ranged forces of the Born charges are left out in every cell, where the filled and empty levels at that k-point, which may be a defect's, lie within 0.5 eV, and the levels there are smeared by 0.05 eV. A mode's diffusivity sums its couplings to the others by the heat flux, and we gave that sum's delta function a Gaussian's standard deviation of 2.6 to 2.8 meV, which is four spacings of the lower half of the modes. The modes have Bose–Einstein statistics, and the structure is frozen at every temperature. Anharmonicity, the long free paths of sound waves, any electrons' heat and a film's interfaces are left out.", "known_error": "It failed its check, and can read far too low. For 17 films of silicon nitride, silicon and carbon at room temperature, it gave a median 0.7 of the measured value, and 0.4 to 1.0 for eight in ten. It told them apart no better than one constant does. Hydrogenated silicon came out at a third of the measured value, and a bulk diamond-like carbon at under a tenth. Three carbon films read 0.8 to 1.5 at room temperature, and 0.4 to 0.9 at 100 K.", "numerical_tests": "In tests on ten networks' cells, more k-points moved the value at 300 K by 1% or less, and the Born charges' forces by up to 3%. Twice the atoms raised silicon's by 11%. VASP's force constants, with our own sum, agreed within about 1% in one cell.", "cautions": ["Some of these results are doubtful; see the notes after them."], "at_300_k_w_per_m_k": 1.72, "its_standard_error_over_the_cells": 0.04, "by_cell_at_300_k_w_per_m_k": {"1": 1.72, "2": 1.62, "3": 1.62, "4": 1.81, "5": 1.66, "6": 1.88}, "thermal_diffusivity_at_300_k_mm2_per_s": 0.812, "by_temperature_w_per_m_k": {"100 K": 0.428, "150 K": 0.79, "200 K": 1.14, "250 K": 1.46, "300 K": 1.72, "400 K": 2.11, "500 K": 2.36, "600 K": 2.53}, "notes_on_the_results": {"cautions": ["In cells 2, 4, 5 and 6, halving or doubling the Gaussian changes the value at 300 K by 10 to 11%.", "In every cell, halving or doubling the Gaussian changes the value at 100 K by 26 to 37%."]}}, "minimum_thermal_conductivity": {"method": "Cahill and Pohl's formula, for comparison, with the speeds of sound from Voigt's averages of VASP's r²SCAN+rVV10 elastic constants. For those a learned potential proposed how the ions follow a strain.", "known_error": "For 17 films, the value at 300 K was a median 0.75 of the measured one, and 0.55 to 1.5 for eight in ten. It told them apart no better than one constant does.", "longitudinal_and_transverse_speeds_km_per_s": [13.6, 8.1], "at_300_k_w_per_m_k": 1.9, "at_high_temperature_w_per_m_k": 4.4}, "thermodynamics": {"method": "Our harmonic sums over the same r²SCAN+rVV10 modes of our DFT code, at constant volume.", "known_error": "They weren't checked against measurements. They leave out anharmonicity, expansion, the glass transition and the configurational entropy.", "heat_capacity_j_per_g_k": {"100 K": 0.0935, "150 K": 0.224, "200 K": 0.377, "250 K": 0.534, "300 K": 0.684, "400 K": 0.944, "500 K": 1.14, "600 K": 1.29}, "vibrational_entropy_at_300_k_j_per_k_and_mole_of_atoms": 5.4, "zero_point_energy_mev_per_atom": 156.0}, "vibrations": {"method": "Our sums over the same harmonic r²SCAN+rVV10 modes and Allen–Feldman diffusivities of our DFT code, with the cells pooled. A participation ratio is 1 where all atoms share a mode's energy equally.", "known_error": "They weren't checked against measurements. In four cells of various glasses, VASP's wavenumbers agreed within about 5 cm⁻¹ (root mean square). So small a cell describes the lowest band poorly, and overstates a localised mode's participation ratio.", "columns": ["per cent of the modes", "their mean diffusivity in mm²/s", "per cent of the conductivity at 300 K", "their mean participation ratio at Γ"], "by_wavenumber_per_cm": {"0 to 100": [0.1, 7.081, 2.7, null], "100 to 200": [1.8, 2.504, 14.0, 0.19], "200 to 300": [5.0, 1.087, 15.7, 0.3], "300 to 400": [7.2, 0.888, 16.5, 0.35], "400 to 500": [8.2, 0.795, 14.7, 0.41], "500 to 600": [8.4, 0.742, 11.7, 0.48], "600 to 700": [9.2, 0.68, 9.6, 0.49], "700 to 800": [8.9, 0.604, 6.6, 0.48], "800 to 900": [8.4, 0.509, 4.1, 0.4], "900 to 1000": [7.9, 0.393, 2.3, 0.32], "1000 to 1100": [8.1, 0.301, 1.3, 0.31], "1100 to 1200": [7.4, 0.201, 0.6, 0.27], "1200 to 1300": [6.5, 0.119, 0.2, 0.22], "1300 to 1400": [5.2, 0.069, 0.1, 0.15], "1400 to 1500": [3.6, 0.032, 0.0, 0.08], "1500 to 1600": [2.7, 0.024, 0.0, 0.06], "1600 to 1700": [1.3, 0.01, 0.0, 0.04], "1700 to 1800": [0.2, 0.001, 0.0, 0.02]}}, "run_times": ["r²SCAN+rVV10 relaxation, perturbation theory and Allen–Feldman sums in our DFT code, 6 runs (97 to 103 atoms): 268 to 348 s each on 16 vCPUs (AMD EPYC)."]}